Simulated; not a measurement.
{"reaction": "SiCl3(OH) → SiCl3 + OH", "what": "Loss of OH from trichloro(hydroxy)silane as a radical, in the gas", "ligands": {"OH": "hydroxo"}, "about": "Each species is calculated as one uncharged molecule in vacuum, in its lowest form found, whatever its form in a real solid, liquid or vapour. Molecules are chosen to fill series, and some have never been made.", "series": ["Loss of OH from MCl3(OH) as a radical, in the gas", "Loss of X from SiCl3X as a radical, in the gas", "Loss of OH from Si(OH)Z3 as a radical, in the gas", "Loss of OH from Si(OH)ₙCl₄₋ₙ as a radical, in the gas"], "method": {"program": "The DFT code, in Gaussian basis sets, with all electrons and scalar relativity (X2C).", "structures": "Shapes, conformers and spins were searched with the learned potential OrbMol-v2. The lowest few of each spin were then relaxed in PBE0-D3(BJ), which also gave the harmonic vibrations. That used x2c-TZVPPall on C and H, and the energies' basis on other atoms.", "energies": "Single points on those structures, each with a search for lower electronic states, in x2c-TZVPPall (quadruple zeta from K on) with added diffuse functions, and with no counterpoise correction. Open shells are unrestricted, and so is a singlet where that lowers it. Each species has the spin that is lowest in ωB97M-V, which is the main method. ωB97M(2) is a double hybrid.", "CCSD(T)": "On restricted Hartree–Fock orbitals, in x2c-TZVPPall, plus MP2's change on going to x2c-QZVPPall with added diffuse functions. Hf to Hg instead have cc-pwCVTZ-PP and cc-pwCVQZ-PP, with core potentials. The valence is correlated, with any shells just under it, and the rest is frozen. It isn't extrapolated to a complete basis.", "thermal_terms": "An ideal gas at 1 bar, of rigid rotors with PBE0-D3(BJ)'s unscaled harmonic vibrations. The entropy of modes under about 100 cm⁻¹ is damped by Grimme's formula. Only one conformer counts, so entropies and free energies of floppy molecules are rough. All the methods share these terms, and the spin–orbit shift.", "charges_and_bond_orders": "Intrinsic charges and spin populations come from the DFT code's own form of intrinsic atomic orbitals, and bond orders are Wiberg–Mayer indices in similar orbitals.", "spin_orbit_coupling": "Only degenerate radicals' first-order lowering is counted, from their PBE0 orbitals, or for a free atom from the DFT code's built-in PBE atom."}, "check_against_measurements": "This reaction counts as unchecked, as the check had too few cases like it. On 36 measured main-group bond enthalpies (nearly all to H, halogens or alkyls, and none of them to Ga or In), ωB97M-V is off by a mean of 10 kJ/mol (3.1%), and passes the marks that were set beforehand.", "check_of_the_search": "Of 139 random reactions that were searched again, with 2.5 times the effort and other random starts, 0 of 263 species and 2 of 32 saddles came out over 4 kJ/mol lower. The largest fall in a barrier was 41 kJ/mol (13%). The reaction enthalpies moved by a mean of 0.1 kJ/mol (0.04%). That leaves out 1 whose repeat hadn't ended.", "products_less_reactants": {"enthalpy_at_298_K_kJ_per_mol": {"ωB97M-V": 542.3, "PBE0-D3(BJ)": 514.9, "r²SCAN-D4": 514.5, "ωB97M(2)": 543.9, "CCSD(T)": 541.7}, "agreement": "The 5 values agree on its sign. They span 29 kJ/mol, or 5% of ωB97M-V's.", "its_parts_kJ_per_mol": {"ωB97M-V electronic energy": 554.3, "spin–orbit shift": -0.8, "PBE0-D3(BJ) zero-point energy": -16.2, "heating to 298 K": 5.0}, "PBE0-D3(BJ)_entropy_at_298_K_J_per_mol_K": 152, "ωB97M-V_Gibbs_energy_at_1_bar_kJ_per_mol": {"298 K": 497, "500 K": 466, "700 K": 436}, "D3(BJ)_dispersion's_part_of_PBE0's_value_kJ_per_mol": 4.3}, "the_broken_bond_in_PBE0-D3(BJ)": {"ligand": "OH", "distances_Å": {"Si–O": 1.616}, "bond_order": 0.81, "relaxed_force_constant_N_per_m": 520, "ligand's_intrinsic_charge_e": -0.42, "ligand's_Bader_charge_e": -0.8, "electronic_energy_to_part_the_unrelaxed_fragments_kJ_per_mol": 527, "their_relaxation_afterwards_kJ_per_mol": {"the rest": -1, "the ligand": 0}}, "ceilings_on_the_rate": {"method": "A rough ceiling, as no path was searched: the equilibrium constant, times the rate at which the two products would rejoin if every collision of hard spheres 5 Å across did so, and at most kT/h. A barrier to rejoining, a change of spin or the need to line up makes the real rate lower, perhaps by powers of ten. It's the forward rate alone, in the high-pressure limit, so a small molecule at a reactor's pressure can be far slower, and a surface far faster. The rates aren't checked against measurements, and an error of 10 kJ/mol changes one 8-fold at 300 °C. The methods share their entropies, whose error can be tenfold too, and isn't in the spread.", "200 °C": {"log10_of_the_rate_per_s": {"ωB97M-V": -41.9, "PBE0-D3(BJ)": -38.9, "r²SCAN-D4": -38.8, "ωB97M(2)": -42.1, "CCSD(T)": -41.8}, "spread_across_methods_in_powers_of_ten": 3.2, "in_ωB97M-V": {"set_by": "the products' parting", "ΔH_kJ_per_mol": 542, "log10_of_the_prefactor_of_exp(−ΔH/RT)_per_s": 17.9}}, "300 °C": {"log10_of_the_rate_per_s": {"ωB97M-V": -31.5, "PBE0-D3(BJ)": -29.0, "r²SCAN-D4": -29.0, "ωB97M(2)": -31.7, "CCSD(T)": -31.4}, "spread_across_methods_in_powers_of_ten": 2.7, "in_ωB97M-V": {"set_by": "the products' parting", "ΔH_kJ_per_mol": 542, "log10_of_the_prefactor_of_exp(−ΔH/RT)_per_s": 17.9}}, "400 °C": {"log10_of_the_rate_per_s": {"ωB97M-V": -24.2, "PBE0-D3(BJ)": -22.1, "r²SCAN-D4": -22.0, "ωB97M(2)": -24.3, "CCSD(T)": -24.2}, "spread_across_methods_in_powers_of_ten": 2.3, "in_ωB97M-V": {"set_by": "the products' parting", "ΔH_kJ_per_mol": 541, "log10_of_the_prefactor_of_exp(−ΔH/RT)_per_s": 17.8}}}, "species": [{"species": "SiCl3(OH)", "name": "trichloro(hydroxy)silane", "formula": "HCl3OSi", "spin": "singlet", "starts_relaxed": {"by the learned potential": 24, "by DFT, until clearly higher": 3}, "in_PBE0-D3(BJ)": {"bonds_to_the_centre": [{"ligand": "Cl", "count": 2, "distances_Å": {"Si–Cl": 2.031}, "bond_order": 0.89, "relaxed_force_constant_N_per_m": 295, "ligand's_intrinsic_charge_e": -0.31}, {"ligand": "Cl", "count": 1, "distances_Å": {"Si–Cl": 2.017}, "bond_order": 0.92, "relaxed_force_constant_N_per_m": 316, "ligand's_intrinsic_charge_e": -0.29}, {"ligand": "OH", "count": 1, "distances_Å": {"Si–O": 1.616}, "bond_order": 0.81, "relaxed_force_constant_N_per_m": 520, "ligand's_intrinsic_charge_e": -0.42}], "angles_degrees": {"Cl–Si–Cl": [108, 110], "Cl–Si–O": [107, 111]}, "centre's_charge_e": {"intrinsic": 1.33, "Bader": 3.06}, "dipole_moment_D": 1.58, "highest_filled_level_eV": -9.34, "orbital_gap_eV": 8.69, "zero_point_energy_kJ_per_mol": 51.9, "entropy_at_298_K_J_per_mol_K": 352, "strongest_harmonic_infrared_bands_[cm⁻¹,km/mol]": [[287, 39], [611, 393], [828, 275], [963, 74], [3924, 135]], "atoms_Å": "Si 0.000 0.000 0.000; Cl 0.314 -1.390 -1.447; Cl -0.054 1.843 -0.818; Cl -1.779 -0.417 0.887; O 1.205 0.009 1.077; H 1.383 -0.793 1.570"}}, {"species": "SiCl3", "name": "silicon trichloride", "formula": "Cl3Si", "spin": "doublet", "⟨S²⟩_in_ωB97M-V": 0.752, "starts_relaxed": {"by the learned potential": 16, "by DFT, until clearly higher": 3}, "in_PBE0-D3(BJ)": {"bonds_to_the_centre": [{"ligand": "Cl", "count": 3, "distances_Å": {"Si–Cl": 2.043}, "bond_order": 0.97, "relaxed_force_constant_N_per_m": 277, "ligand's_intrinsic_charge_e": -0.28}], "angles_degrees": {"Cl–Si–Cl": [109]}, "centre's_charge_e": {"intrinsic": 0.83, "Bader": 2.2}, "centre's_intrinsic_spin_population": 0.73, "dipole_moment_D": 0.56, "highest_filled_level_eV": -7.11, "orbital_gap_eV": 3.62, "zero_point_energy_kJ_per_mol": 13.2, "entropy_at_298_K_J_per_mol_K": 320, "strongest_harmonic_infrared_bands_[cm⁻¹,km/mol]": [[162, 2], [237, 5], [470, 19], [586, 336]], "atoms_Å": "Si 0.000 0.000 0.000; Cl 1.492 -1.090 -0.872; Cl 0.584 1.951 0.158; Cl -0.384 -0.747 1.862"}}, {"species": "OH", "name": "hydroxyl radical", "formula": "HO", "smiles": "[OH]", "spin": "doublet", "⟨S²⟩_in_ωB97M-V": 0.753}], "run_times": ["search over shapes, conformers and spins, with the learned potential OrbMol-v2, 3 runs (2 to 6 atoms): 11 to 21 s each on 4 vCPUs (AMD EPYC, Intel Xeon).", "PBE0-D3(BJ) relaxations and vibrations, in the DFT code, 3 runs (2 to 6 atoms): 5 to 112 s each on 4 vCPUs (AMD EPYC).", "single points in four functionals, with PBE0's charges and bond orders, in the DFT code, 3 runs (2 to 6 atoms): 8 to 33 s each on 4 vCPUs (AMD EPYC).", "CCSD(T) in a triple-zeta basis, and MP2 in a quadruple-zeta one, in the DFT code, 2 runs (4 to 6 atoms): 13 to 19 s each on 8 vCPUs (AMD EPYC).", "CCSD(T) in a triple-zeta basis, and MP2 in a quadruple-zeta one, in the DFT code (2 atoms): 3 s on 4 vCPUs (AMD EPYC).", "PBE0-D3(BJ) single points of the two unrelaxed fragments, in the DFT code (4 atoms): 5 s on 4 vCPUs (AMD EPYC)."]}